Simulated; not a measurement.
{"formula": "ThTe", "space_group": "Pm-3m", "property": "surface energy and work function", "of": {"face": "(1 1 1)", "termination": "half a plane of Th, with Te at 1.11 Å beneath it as cut"}, "method": {"name": "r²SCAN+rVV10 on a slab", "program": "dft", "known_error": "In our r²SCAN tests, work functions were 0.2 eV too low on average and up to 0.7 (37 faces of 16 crystals), and five elements' mean surface energies within 21% of measurement; compounds' are untested."}, "notes": ["The surface stress is rough: in our test on one face of a metal, it went from 0.8 to 1.9 N/m with the mesh and the thickness.", "The cut leaves half of one plane on each side, and a face that ends in a whole plane can have very different values.", "The cut breaks 23.4 Th–Te (3.33 Å) and 11.7 Th–Th (3.85 Å) bonds per nm², for the two new faces together.", "The slab is bare and stoichiometric. A learned potential (PET-OMat) chose its cut and starting positions, from which r²SCAN+rVV10 relaxed it. A reconstruction may have been missed, and no other thickness was tried.", "The values leave out spin–orbit coupling."], "values": {"surface_energy_J_per_m2": 1.31, "work_function_eV": 2.64, "tensile_surface_stress_averaged_over_directions_N_per_m": 1.5, "outer_atoms_move_out_from_slab_middle_A": {"Th": -0.33}}, "structure": {"cell": {"a": 3.846}, "sites": [["Th", "1a", 0, 0, 0], ["Te", "1b", 0.5, 0.5, 0.5]], "relaxed_in": "r²SCAN+rVV10", "starting_structure": "a measured one from the Crystallography Open Database", "slab": {"atoms": 28, "thickness_A": 15.5, "surface_cell": {"a": 5.44, "b": 9.42, "gamma": 90.0}}}, "ground_state": {"method": "r²SCAN+rVV10", "program": "dft", "energy_above_hull_meV_per_atom": 0, "magnetic_order": "none"}, "notes_on_the_results": {"notes": ["Another cut of this face gives 1.27 J/m², as the mean of its two sides.", "Another cut of this face gives 1.26 J/m²."]}, "run_times": {"this_property": ["The learned potential PET-OMat, first guess at the structure, which DFT may not use (2 atoms): 10 s on 4 vCPUs (Intel Xeon).", "The learned potential PET-OMat, screening and relaxations of candidate slabs, 3 runs (at most 112 atoms): from 14 s (1 face) to 24 s (8 faces) on 16 vCPUs (Intel Xeon), summing to 53 s.", "r²SCAN+rVV10 relaxation in a fixed cell, 5 runs (cell with vacuum): from 16 s (16 atoms, 49 k-points, 4 steps) to 64 s (28 atoms, 28 k-points, 5 steps) on 16 vCPUs (AMD EPYC), summing to 2.9 min.", "r²SCAN+rVV10 single point, 5 runs (cell with vacuum): from 14 s (16 atoms, 100 k-points) to 53 s (28 atoms, 60 k-points) on 16 vCPUs (AMD EPYC), summing to 2.5 min.", "r²SCAN+rVV10 single point, 4 runs: from 15 s (2 atoms, 3,000 k-points) to 43 s (4 atoms, 1,800 k-points) on 4 vCPUs (AMD EPYC), summing to 1.8 min.", "Together these used 1.8 vCPU-hours.", "These runs were for 5 cuts of its faces together."]}}